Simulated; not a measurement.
{"formula": "Sr2AlTaO6", "space_group": "Fm-3m", "property": "orbital make-up of the electronic states", "method": {"name": "r²SCAN, with Löwdin's projections of the states", "program": "our DFT code", "known_error": "In our tests on 61 crystals, our DFT code and VASP agreed within 0.05 eV on a centre and 1 point on a share nine times in ten, but another choice of orbitals often changes a share by 10 to 60% of itself, and typically moves a centre by 0.1 eV, or by 0.3 for an early metal's d and 0.7 for a metal's p."}, "notes": ["Our DFT code projects the states on free atoms' orbitals, made orthogonal by Löwdin's method, and our own script averages over energy, so counts and shares are approximate.", "A shell's centre is the mean energy of the middle 80% of its filled states, over all its element's atoms, and its marks are the means around their 10% and 90% points. Its count includes its share of the bonds, so a formally empty shell has one too.", "What a shell has below the lowest energy that is counted, as in the 2s bands of N, O and F, is left out, so its count can be short.", "Energies are from the valence-band top, and states are counted down to −12 eV. A shell may have gaps between its marks, so its centre is a mean and needn't be a level. Weight in a distant band can pull a mark far out, and the centre too.", "The shares of the highest filled and the lowest empty state are means over any states that are degenerate with them. Those within 0.3 eV can differ, since a flatter band nearby can outweigh that state.", "The rest of the states lies in shells that aren't named, such as most elements' outer s, or in no orbital, as between the atoms. Most metals' empty p shells aren't projected on, so their neighbours' counts and shares take in part of that weight.", "The empty d shell of Sr is projected on for the shares, and not for the counts.", "The d shell of Sr is wide enough to take in part of the neighbours' states, so its weight in the filled states can be too high.", "These states are calculated without spin–orbit coupling, which would split Ta 5d.", "The remaining notes are on the crystal's structure and ground state.", "In a wide-gap oxide of Ti, V, Nb, Ta, Mo or W, the gap in r²SCAN is typically 0 to 15% below the measured edge of absorption, by our tests.", "With spin–orbit coupling a gap in r²SCAN is usually too narrow, so it needn't be nearer the real one than the gap without."], "structure": {"cell": {"a": 7.787}, "sites": [["Sr", "8c", 0.25, 0.25, 0.25], ["Al", "4a", 0, 0, 0], ["Ta", "4b", 0.5, 0.5, 0.5], ["O", "24e", 0.2457, 0, 0]], "relaxed_in": "r²SCAN", "starting_structure": "a calculated one from the Materials Cloud three-dimensional crystals database, as copied in the data set Massive Atomic Diversity"}, "values": {"filled_shells": {"Al 3p": {"electrons_per_atom": 0.7, "centre_eV": -4.14, "lower_mark_eV": -5.1, "upper_mark_eV": -1.9}, "Ta 5d": {"electrons_per_atom": 2.5, "centre_eV": -3.85, "lower_mark_eV": -5.2, "upper_mark_eV": -2.5}, "O 2p": {"electrons_per_atom": 5.1, "centre_eV": -2.35, "lower_mark_eV": -4.8, "upper_mark_eV": -0.6}}, "shares_within_0.3_eV_of_the_valence_band_top_percent": {"O 2p": 97, "Sr 4d": 2, "the rest": 1}, "shares_within_0.3_eV_of_the_conduction_band_bottom_percent": {"Ta 5d": 67, "O 2p": 18, "Sr 4d": 10, "the rest": 5}, "shares_of_the_highest_filled_state_percent": {"O 2p": 99, "the rest": 1}, "shares_of_the_lowest_empty_state_percent": {"Ta 5d": 62, "O 2p": 19, "Sr 4d": 13, "the rest": 7}}, "ground_state": {"method": "r²SCAN", "program": "our DFT code", "energy_above_hull_meV_per_atom": 0, "magnetic_order": "none"}, "run_times": {"this_property": ["Our DFT code, r²SCAN single point with density of states, 2 runs (10 atoms, 6×6×6 k-mesh, 13×13×13 k-mesh for the density of states): 5 to 7 s each on 16 vCPUs (AMD EPYC).", "Of these, the runs added for the analysis of the shells used 80 vCPU-seconds.", "Of these, the runs added for the analysis of the band edges used 1.9 vCPU-minutes."]}}